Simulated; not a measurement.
{"formula": "V3AsO9", "space_group": "Cc", "property": "electric field gradients and quadrupole couplings", "method": {"name": "r²SCAN", "program": "dft", "known_error": "In our tests on 74 crystals, 83 quadrupole couplings of various elements lay typically 10% from the measured ones, and within 25% four times in five, though small ones can be far off."}, "notes": ["The gradients are for atoms at rest. Vzz is the tensor's principal value of largest size. A coupling is the size of eQVzz/h, for the isotope's tabulated quadrupole moment Q (Stone, IAEA, INDC(NDS)-0833, 2021). A site's number counts its element's sites in the structure's order.", "The remaining notes are on the crystal's structure and ground state.", "In our tests on thirteen oxides of pentavalent V, the gap in r²SCAN was from 13% narrower than the measured one to 30% wider, and more often wider."], "caution": "Some of these results are doubtful; see the notes after them.", "structure": {"cell": {"a": 14.827, "b": 7.37, "c": 10.462, "beta": 124.42}, "sites": [["V", "4a", 0, 0.0441, 0], ["V", "4a", 0.075, 0.4534, 0.9182], ["V", "4a", 0.365, 0.1642, 0.5755], ["As", "4a", 0.2106, 0.2474, 0.7049], ["O", "4a", 0.0429, 0.2301, 0.9417], ["O", "4a", 0.1142, 0.0678, 0.6536], ["O", "4a", 0.1077, 0.4102, 0.5754], ["O", "4a", 0.1779, 0.4449, 0.9091], ["O", "4a", 0.2447, 0.183, 0.5711], ["O", "4a", 0.3375, 0.045, 0.4313], ["O", "4a", 0.4296, 0.411, 0.8568], ["O", "4a", 0.4184, 0.3726, 0.5616], ["O", "4a", 0.4647, 0.0468, 0.7438]], "relaxed_in": "r²SCAN", "starting_structure": "a calculated one from the Alexandria database"}, "values": {"sites": {"V1": {"Vzz_1e21_V_per_m2": -3.19, "asymmetry": 0.84, "isotope": "51V", "quadrupole_coupling_size_MHz": 4.01, "highest_NQR_line_MHz": 0.795}, "V2": {"Vzz_1e21_V_per_m2": -1.91, "asymmetry": 0.49, "isotope": "51V", "quadrupole_coupling_size_MHz": 2.41, "highest_NQR_line_MHz": 0.503}, "V3": {"Vzz_1e21_V_per_m2": -2.58, "asymmetry": 0.77, "isotope": "51V", "quadrupole_coupling_size_MHz": 3.24, "highest_NQR_line_MHz": 0.651}, "As": {"Vzz_1e21_V_per_m2": -24.6, "asymmetry": 0.07, "Vzz_axis": "at 60° to its shortest bond (to O)", "isotope": "75As", "quadrupole_coupling_size_MHz": 185, "highest_NQR_line_MHz": 92.7}, "O1": {"Vzz_1e21_V_per_m2": 4.51, "asymmetry": 0.24, "isotope": "17O", "quadrupole_coupling_size_MHz": 2.79, "highest_NQR_line_MHz": 0.828}, "O2": {"Vzz_1e21_V_per_m2": 9.02, "asymmetry": 0.29, "isotope": "17O", "quadrupole_coupling_size_MHz": 5.58, "highest_NQR_line_MHz": 1.65}, "O3": {"Vzz_1e21_V_per_m2": 8.3, "asymmetry": 0.09, "isotope": "17O", "quadrupole_coupling_size_MHz": 5.13, "highest_NQR_line_MHz": 1.54}, "O4": {"Vzz_1e21_V_per_m2": -1.02, "asymmetry": 0.71, "isotope": "17O", "quadrupole_coupling_size_MHz": 0.633, "highest_NQR_line_MHz": 0.176}, "O5": {"Vzz_1e21_V_per_m2": 9.02, "asymmetry": 0.27, "isotope": "17O", "quadrupole_coupling_size_MHz": 5.58, "highest_NQR_line_MHz": 1.65}, "O6": {"Vzz_1e21_V_per_m2": 0.76, "asymmetry": 0.8, "isotope": "17O", "quadrupole_coupling_size_MHz": 0.468, "highest_NQR_line_MHz": 0.128}, "O7": {"Vzz_1e21_V_per_m2": -0.67, "asymmetry": 0.5, "isotope": "17O", "quadrupole_coupling_size_MHz": 0.414, "highest_NQR_line_MHz": 0.119}, "O8": {"Vzz_1e21_V_per_m2": 3.95, "asymmetry": 0.33, "isotope": "17O", "quadrupole_coupling_size_MHz": 2.44, "highest_NQR_line_MHz": 0.718}, "O9": {"Vzz_1e21_V_per_m2": 4.66, "asymmetry": 0.68, "isotope": "17O", "quadrupole_coupling_size_MHz": 2.88, "highest_NQR_line_MHz": 0.804}}}, "ground_state": {"method": "r²SCAN", "program": "dft", "energy_above_hull_meV_per_atom": 29, "magnetic_order": "none"}, "notes_on_the_results": {"notes": ["Among the atoms of As, Vzz lies along 2 different directions.", "By Löwdin's projections, As's p orbital along the axis of Vzz holds 0.88 electrons, and the two across it 0.53 each on average. These counts move charge from anions to cations, so they compare only between sites with like neighbours, and to about 0.03 electron. In our tests such counts followed large changes of a gradient, but not always those of about 10%.", "Where the asymmetry is near 1, Vzz's sign and axis say little."]}, "run_times": {"this_property": ["r²SCAN single point with electric field gradients (26 atoms, 96 k-points): 24 s on 16 vCPUs (AMD EPYC).", "r²SCAN single point (26 atoms, 96 k-points): 41 s on 16 vCPUs (AMD EPYC).", "Together these used 17 vCPU-minutes."]}}